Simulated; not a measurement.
{"formula": "KAsSe2", "space_group": "Cc", "property": "infrared spectrum", "method": {"name": "r²SCAN+rVV10, from the harmonic vibrations at Γ and the Born charges, with the response to a field in r²SCAN", "program": "dft", "known_error": "In our tests of r²SCAN on 200 measured infrared and Raman lines of 41 crystals, half of the frequencies were within 1.6% and nine in ten within 7%, soft ones worst, but no intensity was compared with a measurement."}, "notes": ["By symmetry, the optical modes are 22A′ + 23A″, seen in both Raman and infrared spectra.", "Only a few kinds of bond are examined in naming a mode's motion, so it may also stretch others.", "The lines are at their harmonic, transverse frequencies. Stability away from Γ wasn't calculated. Intensities are areas, averaged over directions and for a mole of the formula as it's written. A relative one has the largest as 100. Brackets give the direction of the field that is absorbed. Only the main shares of the kinetic energy are given.", "The remaining notes are on the crystal's structure and ground state.", "The gap in r²SCAN+rVV10 is typically 20 to 30% too narrow, by our tests."], "values": {"infrared_active_lines": 45, "strongest_line_cm-1": 197, "its_intensity_km_per_mol": 121, "total_intensity_km_per_mol": 428, "highest_polar_longitudinal_frequency_cm-1": 296, "lines": [{"frequency_cm-1": 27, "symmetry": "A′ (⊥ b)", "relative_intensity": 0, "raman_active": true, "kinetic_energy": "Se 62%, As 22%, K 16%"}, {"frequency_cm-1": 32, "symmetry": "A″ (∥ b)", "relative_intensity": 0, "raman_active": true, "kinetic_energy": "Se 61%, As 34%"}, {"frequency_cm-1": 33, "symmetry": "A′ (⊥ b)", "relative_intensity": 0, "raman_active": true, "kinetic_energy": "Se 63%, As 24%"}, {"frequency_cm-1": 40, "symmetry": "A″ (∥ b)", "relative_intensity": 0, "raman_active": true, "kinetic_energy": "Se 59%, K 21%, As 20%"}, {"frequency_cm-1": 46, "symmetry": "A′ (⊥ b)", "relative_intensity": 0, "raman_active": true, "kinetic_energy": "Se 68%, K 20%"}, {"frequency_cm-1": 49, "symmetry": "A″ (∥ b)", "relative_intensity": 0, "raman_active": true, "kinetic_energy": "Se 69%, K 22%"}, {"frequency_cm-1": 51, "symmetry": "A″ (∥ b)", "relative_intensity": 0, "raman_active": true, "kinetic_energy": "Se 71%, As 17%"}, {"frequency_cm-1": 57, "symmetry": "A′ (⊥ b)", "relative_intensity": 4, "raman_active": true, "kinetic_energy": "Se 66%, K 27%"}, {"frequency_cm-1": 65, "symmetry": "A″ (∥ b)", "relative_intensity": 0, "raman_active": true, "kinetic_energy": "Se 61%, As 20%, K 19%"}, {"frequency_cm-1": 70, "symmetry": "A′ (⊥ b)", "relative_intensity": 0, "raman_active": true, "kinetic_energy": "Se 69%, K 18%"}, {"frequency_cm-1": 72, "symmetry": "A″ (∥ b)", "relative_intensity": 0, "raman_active": true, "kinetic_energy": "Se 63%, As 29%"}, {"frequency_cm-1": 72, "symmetry": "A′ (⊥ b)", "relative_intensity": 0, "raman_active": true, "kinetic_energy": "Se 52%, As 29%, K 19%"}, {"frequency_cm-1": 79, "symmetry": "A′ (⊥ b)", "relative_intensity": 2, "raman_active": true, "kinetic_energy": "K 44%, Se 43%"}, {"frequency_cm-1": 83, "symmetry": "A″ (∥ b)", "relative_intensity": 2, "raman_active": true, "kinetic_energy": "Se 40%, K 30%, As 30%"}, {"frequency_cm-1": 84, "symmetry": "A′ (⊥ b)", "relative_intensity": 10, "raman_active": true, "kinetic_energy": "Se 46%, K 28%, As 27%"}, {"frequency_cm-1": 92, "symmetry": "A″ (∥ b)", "relative_intensity": 2, "raman_active": true, "kinetic_energy": "K 67%, Se 26%"}, {"frequency_cm-1": 98, "symmetry": "A″ (∥ b)", "relative_intensity": 0, "raman_active": true, "kinetic_energy": "K 49%, Se 38%"}, {"frequency_cm-1": 102, "symmetry": "A′ (⊥ b)", "relative_intensity": 19, "raman_active": true, "kinetic_energy": "K 68%, Se 23%"}, {"frequency_cm-1": 108, "symmetry": "A″ (∥ b)", "relative_intensity": 6, "raman_active": true, "kinetic_energy": "K 53%, Se 33%"}, {"frequency_cm-1": 109, "symmetry": "A′ (⊥ b)", "relative_intensity": 2, "raman_active": true, "kinetic_energy": "K 56%, Se 41%"}, {"frequency_cm-1": 110, "symmetry": "A″ (∥ b)", "relative_intensity": 11, "raman_active": true, "kinetic_energy": "Se 62%, K 31%"}, {"frequency_cm-1": 113, "symmetry": "A′ (⊥ b)", "relative_intensity": 13, "raman_active": true, "kinetic_energy": "K 48%, Se 38%"}, {"frequency_cm-1": 114, "symmetry": "A″ (∥ b)", "relative_intensity": 4, "raman_active": true, "kinetic_energy": "Se 49%, K 40%"}, {"frequency_cm-1": 123, "symmetry": "A″ (∥ b)", "relative_intensity": 0, "raman_active": true, "kinetic_energy": "Se 62%, As 19%, K 19%"}, {"frequency_cm-1": 126, "symmetry": "A′ (⊥ b)", "relative_intensity": 5, "raman_active": true, "kinetic_energy": "Se 51%, K 27%, As 22%"}, {"frequency_cm-1": 131, "symmetry": "A′ (⊥ b)", "relative_intensity": 1, "raman_active": true, "kinetic_energy": "K 56%, Se 41%"}, {"frequency_cm-1": 134, "symmetry": "A″ (∥ b)", "relative_intensity": 4, "raman_active": true, "kinetic_energy": "Se 65%, K 26%"}, {"frequency_cm-1": 135, "symmetry": "A″ (∥ b)", "relative_intensity": 0, "raman_active": true, "kinetic_energy": "Se 57%, K 38%"}, {"frequency_cm-1": 143, "symmetry": "A′ (⊥ b)", "relative_intensity": 16, "raman_active": true, "kinetic_energy": "Se 64%, As 21%"}, {"frequency_cm-1": 150, "symmetry": "A″ (∥ b)", "relative_intensity": 0, "raman_active": true, "kinetic_energy": "K 89%"}, {"frequency_cm-1": 160, "symmetry": "A′ (⊥ b)", "relative_intensity": 6, "raman_active": true, "kinetic_energy": "K 55%, Se 43%"}, {"frequency_cm-1": 167, "symmetry": "A″ (∥ b)", "relative_intensity": 10, "raman_active": true, "kinetic_energy": "K 53%, Se 44%"}, {"frequency_cm-1": 180, "symmetry": "A′ (⊥ b)", "relative_intensity": 10, "raman_active": true, "kinetic_energy": "K 59%, Se 40%"}, {"frequency_cm-1": 197, "symmetry": "A′ (⊥ b)", "relative_intensity": 100, "raman_active": true, "kinetic_energy": "As 52%, Se 48%", "motion": "stretches As–Se"}, {"frequency_cm-1": 213, "symmetry": "A″ (∥ b)", "relative_intensity": 0, "raman_active": true, "kinetic_energy": "As 56%, Se 43%", "motion": "stretches As–Se"}, {"frequency_cm-1": 216, "symmetry": "A′ (⊥ b)", "relative_intensity": 11, "raman_active": true, "kinetic_energy": "As 55%, Se 44%", "motion": "stretches As–Se"}, {"frequency_cm-1": 218, "symmetry": "A″ (∥ b)", "relative_intensity": 8, "raman_active": true, "kinetic_energy": "As 51%, Se 49%", "motion": "stretches As–Se"}, {"frequency_cm-1": 224, "symmetry": "A′ (⊥ b)", "relative_intensity": 7, "raman_active": true, "kinetic_energy": "As 56%, Se 44%", "motion": "stretches As–Se"}, {"frequency_cm-1": 227, "symmetry": "A″ (∥ b)", "relative_intensity": 12, "raman_active": true, "kinetic_energy": "As 57%, Se 43%", "motion": "stretches As–Se"}, {"frequency_cm-1": 245, "symmetry": "A″ (∥ b)", "relative_intensity": 6, "raman_active": true, "kinetic_energy": "As 56%, Se 44%", "motion": "stretches As–Se"}, {"frequency_cm-1": 250, "symmetry": "A′ (⊥ b)", "relative_intensity": 5, "raman_active": true, "kinetic_energy": "As 52%, Se 48%", "motion": "stretches As–Se"}, {"frequency_cm-1": 277, "symmetry": "A″ (∥ b)", "relative_intensity": 15, "raman_active": true, "kinetic_energy": "As 53%, Se 47%", "motion": "stretches As–Se"}, {"frequency_cm-1": 282, "symmetry": "A′ (⊥ b)", "relative_intensity": 31, "raman_active": true, "kinetic_energy": "As 56%, Se 44%", "motion": "stretches As–Se"}, {"frequency_cm-1": 290, "symmetry": "A′ (⊥ b)", "relative_intensity": 10, "raman_active": true, "kinetic_energy": "As 52%, Se 48%", "motion": "stretches As–Se"}, {"frequency_cm-1": 292, "symmetry": "A″ (∥ b)", "relative_intensity": 16, "raman_active": true, "kinetic_energy": "As 52%, Se 48%", "motion": "stretches As–Se"}]}, "structure": {"cell": {"a": 7.725, "b": 10.443, "c": 12.548, "beta": 106.95}, "sites": [["K", "4a", 0, 0.0304, 0], ["K", "4a", 0.205, 0.2778, 0.7652], ["As", "4a", 0.1005, 0.4086, 0.092], ["As", "4a", 0.2771, 0.1775, 0.3233], ["Se", "4a", 0.0565, 0.0242, 0.2613], ["Se", "4a", 0.106, 0.3786, 0.2885], ["Se", "4a", 0.3022, 0.2615, 0.0567], ["Se", "4a", 0.3045, 0.1973, 0.5234]], "relaxed_in": "r²SCAN+rVV10", "starting_structure": "a measured one from the Crystallography Open Database"}, "ground_state": {"method": "r²SCAN+rVV10", "program": "dft", "energy_above_hull_meV_per_atom": 0, "magnetic_order": "none"}, "notes_on_the_results": {"notes": ["The Born charges, as means over directions and each element's atoms, are 1.21 for K, 1.55 for As and −1.38 for Se. A line's dipole needn't follow from the mean Born charges, since their principal values run from 0.23 to 2.72 for As and from −2.38 to −0.41 for Se."]}, "run_times": {"this_property": ["r²SCAN+rVV10 finite-difference Γ-point phonons with their ground state (16 atoms, 45 k-points): 8.1 min on 16 vCPUs (Intel Xeon).", "r²SCAN DFPT permittivity and Born charges with their ground state (16 atoms, 45 k-points, further k-points of its own for the field's response): 4.2 min on 4 vCPUs (Intel Xeon 6975P-C).", "Together these used 2.4 vCPU-hours."]}}